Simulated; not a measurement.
{"formula": "LaPdZnGa2", "space_group": "I-4m2", "property": "relaxed structure and formation energy", "method": {"name": "r²SCAN", "program": "dft", "known_error": "On alloys and other crystals with few anions or none in our tests, it missed measured formation enthalpies by 0.05 eV per atom and volumes by 1.5% on average. Its competing phases and elements may have used any of our builds. Put on one zero, their energies agreed within 0.13 meV per atom in nine of ten, but about one magnetic run in fifty ended in another state."}, "notes": ["A learned potential took the relaxation's first steps, and DFT finished it. No distortion of lower symmetry was looked for, except any that an order of spins or orbitals brings, so the crystal may be unstable against one.", "The hull is built from a list of measured and predicted phases of these elements, in the same method. Most of those were relaxed by a learned potential and then loosely by DFT, which in a few left the potential's cell as it was.", "In our tests the cohesive energies of 22 transition metals missed by 0.4 eV per atom on average, and a compound carries its elements' errors in proportion.", "The states at the Fermi level are averaged over about 0.1 eV.", "Our list of phases has no other structure of this formula, so none was compared."], "values": {"formation_energy_eV_per_atom": -0.704, "energy_above_hull_meV_per_atom": 34, "cohesive_energy_eV_per_atom": 3.74, "band_gap_eV": 0.0, "states_at_fermi_level_per_eV_per_atom": 0.57, "unenhanced_sommerfeld_coefficient_mJ_per_K2_per_mol_of_atoms": 1.34, "density_g_per_cm3": 7.62, "volume_Å3_per_atom": 19.61, "magnetic_order": "none", "dimensions_of_bonding": 3, "is_polar": false, "nearest_neighbours_Å": {"Ga–Ga": 2.51, "Pd–Ga": 2.55, "Zn–Ga": 2.55, "La–Ga": 3.35}, "neighbours": {"La": "8 Ga at 3.35 Å, 4 Pd at 3.36 Å and 4 Zn at 3.36 Å", "Pd": "4 Ga at 2.55 Å, 4 Zn at 3.10 Å and 4 La at 3.36 Å", "Zn": "4 Ga at 2.55 Å, 4 Pd at 3.10 Å and 4 La at 3.36 Å [distorted cuboctahedron]", "Ga": "1 Ga at 2.51 Å, 2 Pd at 2.55 Å, 2 Zn at 2.55 Å and 4 La at 3.35 Å"}, "lowest_mixture_of_other_formulas": [{"formula": "La2Pd3Ga5", "space_group": "Ibam", "share_of_atoms": 0.5, "formation_energy_eV_per_atom": -0.854, "structure_is_from": "Alexandria"}, {"formula": "LaZn2Ga2", "space_group": "I4/mmm", "share_of_atoms": 0.312, "formation_energy_eV_per_atom": -0.59, "structure_is_from": "Alexandria"}, {"formula": "LaPd2Zn3", "space_group": "P6/mmm", "share_of_atoms": 0.15, "formation_energy_eV_per_atom": -0.64, "structure_is_by_analogy": true}, {"formula": "LaGa2", "space_group": "P6/mmm", "share_of_atoms": 0.037, "formation_energy_eV_per_atom": -0.819, "structure_is_from": "the Materials Project"}], "energy_above_that_mixture_meV_per_atom": 34}, "structure": {"cell": {"a": 4.384, "c": 10.202}, "sites": [["La", "2a", 0, 0, 0], ["Pd", "2c", 0, 0.5, 0.25], ["Zn", "2d", 0, 0.5, 0.75], ["Ga", "4e", 0, 0, 0.3768]], "relaxed_in": "r²SCAN", "before_relaxation": {"source": "a calculated one from the Alexandria database", "space_group": "I-4m2", "cell": {"a": 4.391, "c": 10.36}, "sites": [["La", "2a", 0, 0, 0], ["Pd", "2c", 0, 0.5, 0.25], ["Zn", "2d", 0, 0.5, 0.75], ["Ga", "4e", 0, 0, 0.3784]]}}, "notes_on_the_results": {"notes": ["The formation energy is relative to double hcp La, fcc Pd (ferromagnetic in r²SCAN, unlike the real metal; the moments lower that metal by about 10 meV per Pd atom), hcp Zn and α-Ga.", "No lower state came from starting with parallel or opposed spins."]}, "run_times": {"relaxation_and_ground_state": ["The learned potential PET-MAD, first guess at the structure, which DFT may not use (5 atoms): 15 s on 4 vCPUs (AMD EPYC).", "r²SCAN single point, 11 runs: from 7 s (5 atoms, 432 k-points, light settings) to 28 s (10 atoms, 216 k-points, spin-polarised, light settings) on 4 vCPUs, summing to 2.5 min.", "r²SCAN single point (10 atoms, 256 k-points, spin-polarised, light settings): 13 s on 16 vCPUs (AMD EPYC).", "r²SCAN relaxation, 2 runs (5 atoms, 5 steps): 15 s (400 k-points) and 21 s (864 k-points) on 4 vCPUs.", "r²SCAN single point with band energies (5 atoms, 512 k-points, bands at 199 k-points): 20 s on 4 vCPUs (AMD EPYC).", "Together these used 18 vCPU-minutes."]}}